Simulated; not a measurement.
{"formula": "Cr4GaGeC2", "space_group": "P-6m2", "property": "relaxed structure and formation energy", "method": {"name": "r²SCAN", "program": "dft", "known_error": "On magnetic metals in our tests, it missed measured formation enthalpies by 0.08 eV per atom and volumes by 2% on average. Its competing phases and elements may have used one too. Put on one zero, their energies agreed within 0.13 meV per atom in nine of ten, but about one magnetic run in fifty ended in another state."}, "notes": ["A learned potential took the relaxation's first steps, and DFT finished it. No distortion of lower symmetry was looked for, except any that an order of spins or orbitals brings, so the crystal may be unstable against one.", "The hull is built from a list of measured and predicted phases of these elements, in the same method. Most of those were relaxed by a learned potential and then loosely by DFT, which in a few left the potential's cell as it was.", "In our tests the cohesive energies of 22 transition metals missed by 0.4 eV per atom on average, and a compound carries its elements' errors in proportion.", "The states at the Fermi level are averaged over about 0.1 eV.", "A label such as Cr1 counts that element's sites, in the structure's order.", "Our list of phases has no other structure of this formula, so none was compared.", "r²SCAN puts the magnetic metals Cr, Fe and Co too low in energy beside many of their compounds, so one that has been made can seem unstable, most of all where that element is among its competing phases. In our tests, the formation energies of CoSb, Co₂P, Zr₂Co, HfCo₂, FeGe, FeSi and Cr₃Si lay about 0.1 to 0.2 eV per atom above measured ones, but those of Pt's alloys with Cr or Fe (CrPt₃, FePt, FePt₃ and Fe₃Pt) lay about as far below.", "r²SCAN can give a metal moments that are too large, or that the real one lacks, and can choose the wrong order."], "structure": {"cell": {"a": 2.991, "c": 12.269}, "sites": [["Cr", "2g", 0, 0, 0.3367], ["Cr", "2h", "1/3", "2/3", 0.1683], ["Ga", "1a", 0, 0, 0], ["Ge", "1d", "1/3", "2/3", 0.5], ["C", "2i", "2/3", "1/3", 0.2519]], "relaxed_in": "r²SCAN", "before_relaxation": {"source": "a calculated one, made by putting other elements into a structure from the Materials Project or the Crystallography Open Database and relaxing it with the learned potential PET-OMat", "space_group": "P-6m2", "cell": {"a": 2.916, "c": 12.146}, "sites": [["Cr", "2g", 0, 0, 0.339], ["Cr", "2h", "1/3", "2/3", 0.1686], ["Ga", "1a", 0, 0, 0], ["Ge", "1d", "1/3", "2/3", 0.5], ["C", "2i", "2/3", "1/3", 0.2524]]}}, "values": {"formation_energy_eV_per_atom": -0.07, "energy_above_hull_meV_per_atom": 3, "cohesive_energy_eV_per_atom": 4.56, "band_gap_eV": 0.0, "states_at_fermi_level_per_eV_per_atom": 0.53, "unenhanced_sommerfeld_coefficient_mJ_per_K2_per_mol_of_atoms": 1.25, "density_g_per_cm3": 6.54, "volume_Å3_per_atom": 11.89, "magnetic_order": "ferrimagnetic", "kind_of_order_is_decided_in_this_method": true, "net_moment_μB_per_formula_unit": 0.29, "dimensions_of_bonding": 3, "is_polar": false, "nearest_neighbours_Å": {"Cr–C": 2.01, "Cr–Ge": 2.65, "Cr–Ga": 2.69}, "neighbours": {"Cr1": "3 C at 2.02 Å, 3 Ge at 2.65 Å and 9 Cr (3 at 2.69 and 6 at 2.99 Å)", "Cr2": "3 C at 2.01 Å, 3 Ga at 2.69 Å and 9 Cr (3 at 2.69 and 6 at 2.99 Å)", "Ga": "6 Cr at 2.69 Å and 6 Ga at 2.99 Å [anticuboctahedron]", "Ge": "6 Cr at 2.65 Å and 6 Ge at 2.99 Å [anticuboctahedron]", "C": "6 Cr (3 at 2.01 and 3 at 2.02 Å) [CCr₆ octahedron, angles 84 to 96°]"}, "lowest_mixture_of_other_formulas": [{"formula": "Cr2GaC", "space_group": "P6_3/mmc", "share_of_atoms": 0.5, "formation_energy_eV_per_atom": -0.105, "structure_is_from": "the Materials Project"}, {"formula": "Cr2GeC", "space_group": "P6_3/mmc", "share_of_atoms": 0.5, "formation_energy_eV_per_atom": -0.043, "structure_is_from": "the Materials Project"}], "energy_above_that_mixture_meV_per_atom": 3}, "notes_on_the_results": {"notes": ["Through its 3 C, each Cr shares edges with 3 Cr, and corners with 9 Cr (Cr–C–Cr 96 to 180°). That count leaves out Ga and Ge.", "The formation energy is relative to antiferromagnetic bcc Cr, α-Ga, diamond Ge and graphite."]}, "run_times": {"relaxation_and_ground_state": ["The learned potential PET-OMat, first guess at the structure, which DFT may not use (8 atoms): 10 s on 4 vCPUs (AMD EPYC).", "r²SCAN single point, 27 runs: from 11 s (8 atoms, 128 k-points, spin-polarised) to 47 s (16 atoms, 338 k-points, spin-polarised, light settings) on 4 vCPUs (AMD EPYC), summing to 10 min.", "r²SCAN single point, 11 runs (16 atoms, spin-polarised): from 18 s to 30 s (both of those: 392 k-points, light settings) on 16 vCPUs (AMD EPYC), summing to 4.1 min.", "r²SCAN relaxation, 7 runs (spin-polarised): from 15 s (8 atoms, 507 k-points, 6 steps) to 40 s (16 atoms, 252 k-points, 8 steps) on 16 vCPUs (AMD EPYC), summing to 2.9 min.", "r²SCAN relaxation, 2 runs (16 atoms, spin-polarised): 6.6 min (252 k-points, 6 steps) and 10 min (240 k-points, 7 steps) on 16 vCPUs (AMD EPYC).", "r²SCAN single point with band energies (8 atoms, 1,156 k-points, bands at 216 k-points, spin-polarised): 25 s on 16 vCPUs (AMD EPYC).", "Together these used 7.2 vCPU-hours."]}}